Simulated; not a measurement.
{"formula": "La3Sb2Se", "space_group": "Immm", "property": "optical response and colour of a metal", "method": {"name": "r²SCAN+rVV10", "program": "dft", "known_error": "In our tests on 21 metals, its reflectance near 633 nm missed the measured one by 4 percentage points in the median, but by 19 to 28 in copper, TiN and AuAl₂, and in an earlier test by 38 in VN."}, "notes": ["The spectrum is that of independent particles, without local fields or spin–orbit coupling. The free electrons' damping isn't calculated, but taken as 0.1 eV. The transitions between bands are smeared by 0.1 eV, and their lifetimes, which would smooth peaks and dips, are left out.", "A reflectance is a flat surface's at normal incidence, and the colour is that of its mirror reflection in daylight. They and ε are means over polarisations. The film is free-standing and has that mean ε, and the sunlight is AM1.5G. The sphere is far smaller than the wavelength, and a value for a range is a mean over photon energy.", "r²SCAN+rVV10 misplaces the f levels of La, so the transitions from or to them are unreliable.", "The lowest plasmon is taken as the first energy at which ε₁ rises through zero with an ε₂ under 2, or under 5 if that zero is sharp. The strongest peak of energy loss can lie far higher."], "values": {"unscreened_plasma_energy_of_free_electrons_eV": 3.42, "least_unscreened_plasma_energy_over_polarisations_eV": 3.34, "polarisation_of_plasmon_and_onset": "none, as they are those of the mean ε", "lowest_plasmon_eV": 1.05, "interband_onset_eV": null, "width_of_clear_window_above_plasmon_eV": 0.31, "reflectance_percent": {"450 nm": 34, "550 nm": 33, "633 nm": 32, "650 nm": 32}, "permittivity_at_633_nm": {"ε1": 9.2, "ε2": 7.0}, "interband_ε2": {"0.5 eV": 2.9, "0.75 eV": 0.7, "1 eV": 0.33, "1.25 eV": 0.34, "1.5 eV": 2.8, "2 eV": 7.1, "3 eV": 9.7, "5 eV": 7.4}, "colour_CIELAB": {"L*": 64, "a*": 0, "b*": -2, "C*": 2}, "sunlight_absorbed_by_an_opaque_piece_percent": 64, "daylight_through_a_10_nm_film_percent": 45, "width_of_hyperbolic_range_eV": 0.0, "absorption_of_a_small_sphere_in_water_um2_per_um3": {"400 to 700 nm": 11, "700 to 1350 nm": 8.3}, "mean_interband_ε2_from_800_to_2500_nm": 0.99}, "structure": {"cell": {"a": 4.521, "b": 6.395, "c": 13.524}, "sites": [["La", "2a", 0, 0, 0], ["La", "4i", 0, 0, 0.3382], ["Sb", "4j", 0.5, 0, 0.1684], ["Se", "2d", 0.5, 0, 0.5]], "relaxed_in": "r²SCAN+rVV10", "starting_structure": "a calculated one from the Alexandria database"}, "ground_state": {"method": "r²SCAN+rVV10", "program": "dft", "energy_above_hull_meV_per_atom": 0, "magnetic_order": "none"}, "notes_on_the_results": {"notes": ["The free electrons' plasma energy is 3.42 eV (3.4 along a, 3.5 along b and 3.3 along c). With the transitions between bands, the lowest plasmon lies at 1.05 eV, where the mean ε₁ rises through zero and ε₂, with the free electrons' part, is 1.3. By axis, the lowest plasmons are: 1.06 eV along a, 1.04 eV along b and 1.07 eV along c.", "Up to 8 eV, the mean ε₂ of the transitions between bands has local peaks of 9.7 at 3.0 eV and 8.8 at 5.6 eV. It is already over 1 at 0.3 eV, the lowest energy that is looked at, so no onset is given. But it falls under 1 higher up. Counting only energies below 5 eV, it stays there longest from 0.67 eV, and that stretch ends at 1.36 eV. It stays under 1 from the plasmon up to 1.36 eV, which is a clear window of 0.31 eV.", "Between 0.5 and 5 eV, a small sphere of it in water absorbs with its most prominent peak at 0.94 eV, where its cross-section for each volume is 54 μm² per μm³ and ε is −3.5 + 1.6i for the polarisation that absorbs most. The sphere's plasmon needs ε₁ near −3.5 and a small ε₂.", "From 5.61 eV to 5.84 eV, ε₁ is negative for one polarisation and positive for another, and that is the widest of several such stretches. But to count as hyperbolic it has to be larger in size than ε₂ in both, and no such range is 0.05 eV wide. Within that stretch it comes nearest at 5.76 eV, where ε is 0.84 + 9.6i along a, −0.57 + 7.9i along b and 0.42 + 9.2i along c."]}, "run_times": {"this_property": ["r²SCAN+rVV10 single point with independent-particle optics (6 atoms, 320 k-points, 160-point k-mesh for the optics, 131 bands, k·p interpolation between the k-points): 1.9 min on 4 vCPUs (Intel Xeon)."]}}